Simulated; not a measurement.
{"formula": "MoMn3Ga2C2", "space_group": "P3m1", "property": "magnetocrystalline anisotropy and orbital moments", "method": {"name": "r²SCAN with spin–orbit coupling, in the projected form, by second variation, summed by tetrahedra", "program": "dft", "known_error": "On 20 ferromagnetic metals in our tests, given their measured structures and orders, it had the measured easy direction for 16 and the anisotropy constant within a factor of two for 10, but another order can reverse its sign. r²SCAN has no unique form for spins that can tilt. On 60 random magnets with small cells, in the DFT code but with smearing, older PAW data and coarser k-meshes, the spin–orbit part in its multicollinear form, which we trust less, differed from the projected form's by a median of 21%, and had the other sign for 6. In the projected form, second variation came within 10% of self-consistent runs for 56 of the 58 of those that had both."}, "notes": ["The anisotropy is for 0 K, and includes the dipolar energy. We haven't tested the orbital moments against measurements.", "The remaining notes are on the crystal's structure and ground state.", "r²SCAN can give a metal moments that are too large, or that the real one lacks, and can choose the wrong order."], "caution": "The crystal's structure or ground state is in some doubt; see the notes after the results.", "structure": {"cell": {"a": 2.94, "c": 12.626}, "sites": [["Mo", "1a", 0, 0, 0], ["Mn", "1a", 0, 0, 0.3324], ["Mn", "1b", "1/3", "2/3", 0.4968], ["Mn", "1b", "1/3", "2/3", 0.8196], ["Ga", "1a", 0, 0, 0.6587], ["Ga", "1b", "1/3", "2/3", 0.1704], ["C", "1c", "2/3", "1/3", 0.4151], ["C", "1c", "2/3", "1/3", 0.9006]], "relaxed_in": "r²SCAN", "starting_structure": "a calculated one from the Open Quantum Materials Database"}, "values": {"anisotropy_constant_MJ_per_m3": -0.26, "anisotropy_energy_meV_per_magnetic_atom": -0.051, "easy_plane_at_right_angles_to": "c", "direction_is_clear_of_the_k_point_error": true, "orbital_moments_μB": {"spins along c": {"Mo": -0.001, "Mn1": 0.023, "Mn2": 0.026, "Mn3": 0.02}, "spins along a": {"Mo": -0.004, "Mn1": 0.026, "Mn2": 0.026, "Mn3": 0.027}}}, "ground_state": {"method": "r²SCAN", "program": "dft", "energy_above_hull_meV_per_atom": 34, "magnetic_order": "antiferromagnetic", "kind_of_order_is_decided_in_this_method": false}, "notes_on_the_results": {"notes": ["In the calculated order, spins are parallel out to 3.98 Å, and opposed in all of the Mn2–Mn3 pairs at 4.07 Å and in none of the Mn1–Mn2 pairs at 4.95 Å. An element's sites are numbered as they come in the structure. The real crystal's pattern can be another.", "Spin–orbit coupling is added to the collinear state by second variation. In r²SCAN the spin moments within atomic spheres are Mo ±0.04, Mn1 ±2.38, Mn2 ±2.40, Mn3 ±2.37, Ga2 ±0.06, C1 ±0.28, C2 ±0.13 μB.", "The spins lie in the plane at right angles to c. Along c they cost 0.051 meV per magnetic atom more, so K = −0.257 MJ/m³, to within about 0.033 from the k-points and how they are summed.", "In meV per magnetic atom, the energy along a less that along c is made of +0.059 from spin–orbit coupling in second variation with smearing, −0.002 from removing the smearing and −0.108 from the dipolar fields between the atoms (without a sample's shape). Half the change in each element's spin–orbit energy is Mo −0.055, Mn +0.107, Ga +0.006, C +0.000. That splits what two elements cause together equally between them, and would add up to the first part if second order were exact.", "Orbital moments are means over a site's atoms, projected on orthogonalised (Löwdin) atomic orbitals, in second variation, and positive where parallel to the atom's spin.", "The dipolar part is summed over the spin density of the run without spin–orbit coupling. It leaves out each atom's field on itself, taking an atom to be all the points that lie nearest to it. With touching spheres as the atoms, it would be −0.105 meV per magnetic atom, in place of −0.108.", "In its projected form, r²SCAN sees the spin density only along the direction that is being tested, so a tilt of the spins away from that direction has no exchange field.", "The finest k-mesh has 2,704 points. The directions' energies are summed on it by tetrahedra, which have no smearing but converge more slowly with the k-mesh. The density, the spin and orbital moments and the elements' shares have a Gaussian smearing of 0.1 eV. The PAW data and the cutoff, of 528 eV, are the defaults of the DFT code.", "The remaining notes are on the crystal's structure and ground state.", "The magnetic order is undecided, since the lowest states are too close to rank with confidence."]}, "run_times": {"this_property": ["r²SCAN single point (16 atoms, 338 k-points, spin-polarised): 1.7 min on 4 vCPUs (Intel Xeon).", "NumPy and SciPy, dipolar sum over the spin density: 17 s on 4 vCPUs (Intel Xeon).", "r²SCAN single point with force-theorem magnetic anisotropy, continued from the converged state, 2 runs (16 atoms, 338 k-points, spin-polarised): 7.9 min and 33 min (2,704-point k-mesh for the non-self-consistent bands) on 4 vCPUs (Intel Xeon).", "Together these used 2.8 vCPU-hours."]}}